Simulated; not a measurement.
{"formula": "ScVAl", "space_group": "Imma", "property": "Bader charges", "method": {"name": "r²SCAN, with Bader's analysis of the density", "program": "our DFT code", "known_error": "In our tests on over 100 crystals, our DFT code's and VASP's mean charges of an element differed by 0.01 e in the median, and by about 0.3 e at most, in perchlorates, where our DFT code's match a calculation with all the electrons."}, "notes": ["A Bader charge is not an oxidation state: in a salt it's usually smaller, and in an alloy it also counts how the atoms share the space.", "Our own script averages the atoms' charges, and gives any maximum of the density on a bond between two like atoms of a non-metal or metalloid to those atoms.", "Electrons between the atoms, as in an electride, count as an atom's unless the density has a maximum there.", "The remaining notes are on the crystal's structure and ground state.", "r²SCAN's large moments on V made several metals' volumes over 5% too large in our tests."], "caution": "The crystal's structure or ground state is in some doubt; see the notes after the results.", "values": {"mean_charges_e": {"Sc": 1.4, "V": -0.35, "Al": -1.06}, "mean_basin_volumes_Å3": {"Sc": 12.8, "V": 19.0, "Al": 22.7}}, "structure": {"cell": {"a": 5.2, "b": 5.421, "c": 7.726}, "sites": [["Sc", "4e", 0, 0.25, 0.617], ["V", "4c", 0.25, 0.25, 0.25], ["Al", "4a", 0, 0, 0]], "relaxed_in": "r²SCAN", "starting_structure": "a calculated one from the Alexandria database"}, "ground_state": {"method": "r²SCAN", "program": "our DFT code", "energy_above_hull_meV_per_atom": 20, "magnetic_order": "antiferromagnetic"}, "notes_on_the_results": {"notes": ["The remaining notes are on the crystal's structure and ground state.", "Only some starts reach its moments, and DFT often gives such a metal moments that the real one lacks, so this one's may not be real."]}, "run_times": {"this_property": ["Our DFT code, r²SCAN single point with Bader charges (12 atoms, 420 k-points, spin-polarised): 23 s on 16 vCPUs (AMD EPYC)."]}}